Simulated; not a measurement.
{"formula": "LaAuSn", "space_group": "P6_3/mmc", "property": "Mössbauer parameters", "of": {"nucleus": "119Sn"}, "method": {"name": "r²SCAN", "program": "dft", "known_error": "In our tests its isomer shifts missed 27 measured ones by 0.12 mm/s on average, and its splittings were typically a quarter off, and too large for tin(II)."}, "notes": ["The parameters are for atoms at rest. Velocities are for the γ ray of 23.87 keV. The splitting has the sign of eQVzz, for the excited level's tabulated quadrupole moment Q of −132 mb (Stone, IAEA, INDC(NDS)-0833, 2021).", "The isomer shift is against CaSnO₃ or SnO₂, from the density at the nucleus by a straight line that is fitted to the measured shifts of 27 sites. How well it ranks similar crystals hasn't been tested.", "Spin–orbit coupling is left out, which can move the gradients at and beside Au and Sn. In our tests it moved some heavy elements' by next to nothing, and Bi's in Bi₂Se₃ by over half."], "structure": {"cell": {"a": 4.716, "c": 8.384}, "sites": [["La", "2a", 0, 0, 0], ["Au", "2c", "1/3", "2/3", 0.25], ["Sn", "2d", "1/3", "2/3", 0.75]], "relaxed_in": "r²SCAN", "starting_structure": "a calculated one from the Open Quantum Materials Database"}, "values": {"sites": {"Sn": {"isomer_shift_mm_per_s": 1.7, "quadrupole_splitting_mm_per_s": 0.72, "Vzz_1e21_V_per_m2": -8.73, "asymmetry": 0, "Vzz_axis": "along c"}}}, "ground_state": {"method": "r²SCAN", "program": "dft", "energy_above_hull_meV_per_atom": 18, "magnetic_order": "none"}, "notes_on_the_results": {"notes": ["By Löwdin's projections, Sn's valence shell holds 1.42 s and 3.34 p electrons, of which the p orbital along the axis of Vzz holds 1.21 electrons, and the two across it 1.07 each on average. These counts move charge from anions to cations, so they compare only between sites with like neighbours, and to about 0.03 electron. In our tests an imbalance of under 0.2 electron followed the gradient poorly. In a few test crystals an s electron was worth about +3.6 mm/s of shift, and a p electron −0.4.", "The remaining notes are on the crystal's structure and ground state.", "The crystal lies 18 meV per atom above another structure of this formula, one from the Materials Project in space group P6_3mc."]}, "run_times": {"this_property": ["r²SCAN single point with electric field gradients, 2 runs (6 atoms): 46 s (2,890 k-points) and 50 s (1,568 k-points) on 4 vCPUs (Intel Xeon).", "r²SCAN single point (6 atoms, 726 k-points): 24 s on 4 vCPUs (Intel Xeon).", "Together these used 8.0 vCPU-minutes."]}}